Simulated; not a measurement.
{"material": "amorphous C₆₄Si₁₇H₁₄N₅ at 2.744 g/cm³", "nominal_atomic_percent": {"C": 64.0, "H": 14.0, "N": 5.0, "Si": 17.0}, "how_its_cells_were_made": "Learned potentials (NEPs) cooled 6 melts of about 112 atoms (starting temperature 4000 K) at 8.8 to 35 K/ps, at the stated density. Of several coolings of each, the amorphous one of lowest energy was annealed by the learned potential PET-MAD. The amorphous ones were 3 from NEP89. VASP, in r²SCAN+rVV10 without spin, then relaxed each glass's atoms at 0 K. Springs hindered gas molecules from forming while it was hot. The density is an input. So fast a quench leaves far more dangling bonds than a real film has, and the composition may really crystallise or unmix.", "cells": 3, "density": {"method": "It's an input.", "g_per_cm3": 2.74}, "pressure": {"method": "The static pressure at that density, in r²SCAN+rVV10 by our DFT code.", "known_error": "It was within 1.5 GPa of VASP's in 19 films. It depends on the quench, and isn't a prediction of a deposited film's stress.", "caution": "Some of these results are doubtful; see the notes after them.", "gpa": 10.2, "notes_on_the_results": {"caution": ["At this density the quenched network is strongly compressed, so the values below aren't those of a film that is free of stress."]}}, "thermal_conductivity": {"method": "Calculated by the harmonic theory of Allen and Feldman, in r²SCAN+rVV10 without spin, by our plane-wave PAW DFT code. That relaxed each cell's atoms again at its volume, to 0.003 eV/Å, and found its force constants by perturbation theory, at 500 eV and the k-point (¼, ¼, ¼). They were interpolated to 4×4×4 wavevectors. The long-ranged forces of the Born charges are left out in every cell, where the filled and empty levels at that k-point, which may be a defect's, lie within 0.5 eV, and the levels there are smeared by 0.05 eV. A mode's diffusivity sums its couplings to the others by the heat flux, and we gave that sum's delta function a Gaussian's standard deviation of 2.3 to 2.4 meV, which is four spacings of the lower half of the modes. The modes have Bose–Einstein statistics, and the structure is frozen at every temperature. Anharmonicity, the long free paths of sound waves, any electrons' heat and a film's interfaces are left out.", "known_error": "It failed its check, and can read far too low. For 17 films of silicon nitride, silicon and carbon at room temperature, it gave a median 0.7 of the measured value, and 0.4 to 1.0 for eight in ten. It told them apart no better than one constant does. Hydrogenated silicon came out at a third of the measured value, and a bulk diamond-like carbon at under a tenth. Three carbon films read 0.8 to 1.5 at room temperature, and 0.4 to 0.9 at 100 K.", "numerical_tests": "In tests on ten networks' cells, more k-points moved the value at 300 K by 1% or less, and the Born charges' forces by up to 3%. Twice the atoms raised silicon's by 11%. VASP's force constants, with our own sum, agreed within about 1% in one cell.", "cautions": ["Some of these results are doubtful; see the notes after them."], "at_300_k_w_per_m_k": 1.32, "its_standard_error_over_the_cells": 0.05, "by_cell_at_300_k_w_per_m_k": {"1": 1.28, "2": 1.27, "3": 1.42}, "thermal_diffusivity_at_300_k_mm2_per_s": 0.644, "by_temperature_w_per_m_k": {"100 K": 0.431, "150 K": 0.726, "200 K": 0.973, "250 K": 1.17, "300 K": 1.32, "400 K": 1.54, "500 K": 1.68, "600 K": 1.77}, "notes_on_the_results": {"cautions": ["In every cell, halving or doubling the Gaussian changes the value at 100 K by 18 to 25%."]}}, "minimum_thermal_conductivity": {"method": "Cahill and Pohl's formula, for comparison, with the speeds of sound from Voigt's averages of VASP's r²SCAN+rVV10 elastic constants. For those a learned potential proposed how the ions follow a strain.", "known_error": "For 17 films, the value at 300 K was a median 0.75 of the measured one, and 0.55 to 1.5 for eight in ten. It told them apart no better than one constant does.", "longitudinal_and_transverse_speeds_km_per_s": [11.7, 6.69], "at_300_k_w_per_m_k": 1.8, "at_high_temperature_w_per_m_k": 3.5}, "thermodynamics": {"method": "Our harmonic sums over the same r²SCAN+rVV10 modes of our DFT code, at constant volume.", "known_error": "They weren't checked against measurements. They leave out anharmonicity, expansion, the glass transition and the configurational entropy.", "heat_capacity_j_per_g_k": {"100 K": 0.139, "150 K": 0.29, "200 K": 0.45, "250 K": 0.606, "300 K": 0.75, "400 K": 0.994, "500 K": 1.18, "600 K": 1.32}, "vibrational_entropy_at_300_k_j_per_k_and_mole_of_atoms": 6.48, "zero_point_energy_mev_per_atom": 166.0}, "vibrations": {"method": "Our sums over the same harmonic r²SCAN+rVV10 modes and Allen–Feldman diffusivities of our DFT code, with the cells pooled. A participation ratio is 1 where all atoms share a mode's energy equally.", "known_error": "They weren't checked against measurements. In four cells of various glasses, VASP's wavenumbers agreed within about 5 cm⁻¹ (root mean square). So small a cell describes the lowest band poorly, and overstates a localised mode's participation ratio.", "columns": ["per cent of the modes", "their mean diffusivity in mm²/s", "per cent of the conductivity at 300 K", "their mean participation ratio at Γ"], "by_wavenumber_per_cm": {"0 to 200": [3.8, 1.633, 23.4, 0.29], "200 to 400": [15.3, 0.798, 39.9, 0.34], "400 to 600": [15.4, 0.56, 21.5, 0.41], "600 to 800": [16.9, 0.371, 10.5, 0.36], "800 to 1000": [14.6, 0.227, 3.4, 0.23], "1000 to 1200": [11.1, 0.151, 1.0, 0.18], "1200 to 1400": [10.8, 0.074, 0.3, 0.13], "1400 to 1600": [6.1, 0.029, 0.0, 0.07], "1600 to 1800": [1.3, 0.009, 0.0, 0.03], "2000 to 2200": [0.1, 0.0, 0.0, 0.01], "2200 to 2400": [0.1, 0.0, 0.0, 0.01], "2800 to 3000": [1.1, 0.0, 0.0, 0.01], "3000 to 3200": [2.8, 0.001, 0.0, 0.01], "3200 to 3400": [0.4, 0.0, 0.0, 0.01], "3400 to 3600": [0.1, 0.0, 0.0, 0.01]}}, "notes_on_the_results": {"remarks": ["3 of the 6 melts ended with crystallites or stacked layers, and are left out."]}, "run_times": ["r²SCAN+rVV10 relaxation, perturbation theory and Allen–Feldman sums in our DFT code, 3 runs (109 to 113 atoms): 356 to 446 s each on 16 vCPUs (AMD EPYC)."]}